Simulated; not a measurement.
{"formula": "SnNb2O6", "space_group": "C2/c", "property": "relaxed structure and ground state", "method": {"name": "r²SCAN0", "program": "dft", "in_general": "The crystal is relaxed with density functional theory in a plane-wave PAW code, using r²SCAN0, a hybrid of r²SCAN with a quarter of exact exchange, with spin. DFT starts from a learned potential's guess (PET-MAD or PET-OMat) where that lies near the starting structure, and from the starting structure too where the guess goes far. A few collinear magnetic orders are tried wherever a moment survives, and the relaxation keeps the starting symmetry unless such an order lowers it. All this is at 0 K, for perfectly ordered crystals, without zero-point energy, spin–orbit coupling, a Hubbard U or long-range dispersion forces. Here r²SCAN relaxes each crystal first and searches its magnetic orders. r²SCAN0 then relaxes it again on a coarser k-mesh, and its energy is corrected to the usual mesh by the change that r²SCAN shows between the two. In HSE06, where we tested it, that leaves an error of about 2 meV per atom in an insulator, and up to 20 in a metal. Where both functionals give a crystal no moments and a gap of over 0.15 eV, and r²SCAN shows that the coarser mesh displaces its structure, that is corrected in the same way.", "caveats": ["Here k is in the reciprocal axes of the conventional cell. r²SCAN0 is meant for wide gaps. In our tests, those that it put under 5 eV were 0.8 eV too wide on average."]}, "structure": {"cell": {"a": 17.049, "b": 4.859, "c": 5.551, "beta": 91.29}, "sites": [["Sn", "4e", 0, 0.2271, 0.25], ["Nb", "8f", 0.1698, 0.2413, 0.6752], ["O", "8f", 0.0732, 0.0804, 0.5942], ["O", "8f", 0.1438, 0.4595, 0.9271], ["O", "8f", 0.2191, 0.0606, 0.3518]], "relaxed_in": "r²SCAN0", "starting_structure": "a measured one from the Crystallography Open Database", "before_relaxation": {"space_group": "C2/c", "cell": {"a": 17.093, "b": 4.877, "c": 5.558, "beta": 90.85}, "sites": [["Sn", "4e", 0, 0.2405, 0.25], ["Nb", "8f", 0.1699, 0.2419, 0.6723], ["O", "8f", 0.0731, 0.0799, 0.5987], ["O", "8f", 0.1426, 0.4581, 0.9308], ["O", "8f", 0.2192, 0.0632, 0.3527]]}}, "values": {"volume_Å3_per_atom": 12.77, "density_g_per_cm3": 5.79, "formation_energy_eV_per_atom": -2.598, "band_gap_eV": 3.43, "least_direct_gap_eV": 3.56, "magnetic_order": "none"}, "measured": ["Measured at an unlisted temperature: a = 17.093 Å, b = 4.877 Å, c = 5.558 Å and β = 90.85° (Ercit and Černý, The Canadian Mineralogist 26, 899, 1988; COD 9004194). The relaxed volume is 0.8% smaller. In the measured cell, the relaxed fractional coordinates put every atom within 0.07 Å of its measured place."], "notes_on_the_results": {"notes": ["Relaxed SnNb₂O₆: space group C2/c, 18 atoms in the primitive cell, 12.77 Å³ per atom, 5.79 g/cm³", "Neighbours: Sn has 4 O (2 at 2.14 and 2 at 2.37 Å) [SnO₄, all to one side, with angles of 76, 79, 92 and 145°]. Nb has 6 O at 1.82 to 2.18 Å [NbO₆ octahedron, uneven bonds, angles 76 to 101°]. O1 has 1 Nb at 1.87 Å and 2 Sn at 2.14 and 2.37 Å. O2 has 2 Nb at 1.82 and 2.04 Å (152° apart). O3 has 3 Nb (1 at 1.94, 1 at 2.13 and 1 at 2.18 Å). The shortest Nb–Nb distance is 3.39 Å, Sn–Sn 3.55 Å and Sn–Nb 3.69 Å.", "Formation energy: −2.598 eV per atom, from grey Sn (space group Fd-3m), bcc Nb (space group Im-3m) and O₂ molecules.", "Magnetism: no moments.", "r²SCAN had relaxed the crystal to 13.03 Å³ per atom.", "Band gap (r²SCAN0): 3.43 eV, indirect, from the zone-boundary point k = (1, 0, 0) to a point near k = (0.99, 0.27, −0.16). The least direct gap is 3.56 eV, at a point near k = (1, 0.2, −0.05). On this structure r²SCAN's gap is 1.99 eV, and its least direct gap is 2.09 eV. Here k is in the reciprocal axes of the conventional cell. r²SCAN0 is meant for wide gaps. In our tests, those that it put under 5 eV were 0.8 eV too wide on average."]}, "run_times": {"this_calculation": ["r²SCAN single point (18 atoms, 36 k-points, spin-polarised): 3 s on one H100 GPU.", "r²SCAN single point, 2 runs (18 atoms): 9 s (25 k-points) and 18 s (196 k-points) on 4 vCPUs (Intel Xeon).", "r²SCAN single point (18 atoms, 196 k-points): 6 s on 16 vCPUs (AMD EPYC).", "r²SCAN relaxation (18 atoms, 36 k-points, 7 steps): 15 s on 4 vCPUs (AMD EPYC 9R45).", "r²SCAN0 relaxation (18 atoms, 25 k-points, 7 steps): 57 s on 16 vCPUs (AMD EPYC).", "r²SCAN single point with band energies (18 atoms, 36 k-points, bands at 89 k-points): 10 s on 16 vCPUs (Intel Xeon).", "r²SCAN single point with band energies, 2 runs (18 atoms, 36 k-points): 12 s (bands at 29 k-points) and 13 s (bands at 30 k-points) on 4 vCPUs (Intel Xeon).", "r²SCAN0 single point with band energies (18 atoms, 36 k-points, bands at 2 k-points): 36 s on 16 vCPUs (Intel Xeon).", "Together these used 34 vCPU-minutes and 3 s of an H100."]}}